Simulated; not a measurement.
{"formula": "CdMnTeO6", "space_group": "P-31c", "property": "Bader charges", "method": {"name": "r²SCAN+U (U = 1.7 eV on Mn), with Bader's analysis of the density", "program": "our DFT code", "known_error": "In our tests on over 100 crystals, our DFT code's and VASP's mean charges of an element differed by 0.01 e in the median, and by about 0.3 e at most, in perchlorates, where our DFT code's match a calculation with all the electrons."}, "notes": ["A Bader charge is not an oxidation state: in a salt it's usually smaller, and in an alloy it also counts how the atoms share the space.", "Our own script averages the atoms' charges, and gives any maximum of the density on a bond between two like atoms of a non-metal or metalloid to those atoms.", "The values leave out spin–orbit coupling.", "The remaining notes are on the crystal's structure and ground state.", "In our tests on oxides, the gap in r²SCAN with a U missed measured ones by 0.5 eV on average, and was about as often too wide as too narrow.", "r²SCAN+U can choose the wrong magnetic order, or give one to a crystal that really has none."], "caution": "The crystal's structure or ground state is in some doubt; see the notes after the results.", "structure": {"cell": {"a": 5.054, "c": 9.701}, "sites": [["Cd", "2b", 0, 0, 0], ["Mn", "2c", "1/3", "2/3", 0.25], ["Te", "2d", "2/3", "1/3", 0.25], ["O", "12i", 0.0038, 0.3716, 0.1415]], "relaxed_in": "r²SCAN+U (U = 1.7 eV on Mn)", "starting_structure": "a calculated one from the Alexandria database"}, "values": {"mean_charges_e": {"Cd": 1.46, "Mn": 2.02, "Te": 3.42, "O": -1.15}, "mean_basin_volumes_Å3": {"Cd": 14.4, "Mn": 6.7, "Te": 8.5, "O": 12.9}}, "ground_state": {"method": "r²SCAN+U", "program": "our DFT code", "energy_above_hull_meV_per_atom": 0, "magnetic_order": "ferromagnetic", "kind_of_order_is_decided_in_this_method": false}, "notes_on_the_results": {"notes": ["The remaining notes are on the crystal's structure and ground state.", "The magnetic order is undecided, since the lowest states are too close to rank with confidence.", "The gap depends on the order: in r²SCAN+U and on the same k-points, another state, with opposed spins and no net moment, has a gap that is 0.07 eV wider."]}, "run_times": {"this_property": ["Our DFT code, r²SCAN+U single point with Bader charges (18 atoms, 256 k-points, spin-polarised): 27 s on 16 vCPUs (Intel Xeon)."]}}